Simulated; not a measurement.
{"material": "amorphous As₂₂Ge₆Te₇₂", "family": "selector and phase-change alloys", "design": {"base": "Te", "second": "As", "second_percent": 22, "third": "Ge", "third_percent": 6, "fourth": null, "fourth_percent": 0}, "nominal_atomic_percent": {"As": 22.0, "Ge": 6.0, "Te": 72.0}, "method": "One cell of this glass, which learned potentials quenched from the melt and DFT then relaxed. One cell's values scatter about the glass's. The melts were cooled under a load, which was chosen to bring six trial glasses near their measured densities. So fast a quench leaves more disorder than a real glass has, and the composition may really crystallise or unmix. VASP then calculated the cells in r²SCAN+rVV10 at one k-point, without spin. A cell counts as relaxed if no force is over 0.15 eV/Å. A learned potential proposes how the ions follow a strain or a field, and directions in which it slides are pinned. That can leave one cell's modulus a fifth too high. The moduli are Voigt's averages, an upper bound. Neighbours are counted within 0.4 Å of the sum of their covalent radii but not across four-membered rings, and their means are over the atoms. The mean bond length averages each kind of bond's median. The formation energy is from the elements' crystals and molecules, whose runs had their own cutoff and k-meshes, with no correction. The electrons' responses are plain r²SCAN's. The spectrum is of independent electrons on a finer mesh, with the empty bands raised by HSE06's shift. Tauc's line is fitted where α is 100,000 to 400,000 per cm. The index is at 1550 nm, from that spectrum alone. The index leaves out the defects' absorption, below the Tauc gap or under 0.25 eV in r²SCAN. A nearly gapless cell's index can be a fifth from the others'.", "check_against_measurements": {"summary": "Against measurements on chalcogenide films and glasses, this method's mean error, and its root-mean-square error in a change, were: density 3% low and 4% (32 cases, and 1 with no value); Young's modulus 14% low and 20% (32 cases); index 7% high and 11% (18 cases); dielectric constant κ 4% high and 24% (8 cases, and 2 with no value); Tauc gap 22% low and 29% (27 cases). Over amorphous materials of all sorts, they were 1% high and 2% for 50 bond lengths, and 1% high and 13% for 53 coordination numbers. Between like materials the Tauc gap did no better than predicting no change. There were too few cases to judge dielectric constant κ. No formation energy or thermal conductivity was compared.", "properties": {"density": {"bar": "met", "least_change_taken_as_resolved": "10%"}, "Young's modulus": {"bar": "missed, with an error in a change of 20%, against a bar of 13% and 44% for predicting no change", "least_change_taken_as_resolved": "22%"}, "refractive index": {"bar": "missed, with an error in a change of 11%, against a bar of 3.5% and 22% for predicting no change", "least_change_taken_as_resolved": "13%"}, "mean bond length": {"bar": "missed, with an error in a change of 2.7% among films, against a bar of 2% and 22% for predicting no change", "least_change_taken_as_resolved": "4%"}, "mean coordination number": {"bar": "missed, with an error in a change of 13% (15% among films), against a bar of 10% and 69% for predicting no change", "least_change_taken_as_resolved": "17%"}}, "failed": {"Tauc gap, between like materials": "an error in a change of 29%, against a bar of 9% and 24% for predicting no change"}}, "atoms_in_the_cell": {"As": 22, "Ge": 6, "Te": 72}, "density_g_per_cm3": 5.402, "youngs_modulus_gpa": 19.764, "mean_coordination": 2.4, "mean_bond_length_angstrom": 2.701, "formation_energy_ev_per_atom": 0.113, "refractive_index": 4.498, "tauc_gap_ev": 0.641, "bulk_modulus_gpa": 15.85, "shear_modulus_gpa": 7.648, "hse06_gap_between_levels_at_gamma_ev": 0.278, "failures": ["It gave no response to a field. Its gap in r²SCAN is under 0.25 eV, which is too narrow for a finite field."], "structure_from_the_learned_potential": {"cubic_cell_side_angstrom": 14.938, "positions_angstrom": {"As": [[8.105, 0.984, 11.586], [11.604, 3.532, 2.51], [4.426, 8.389, 12.057], [7.487, 4.877, 0.801], [0.662, 7.269, 4.17], [2.747, 14.14, 12.33], [7.843, 11.073, 5.869], [12.275, 1.237, 9.368], [8.865, 7.869, 13.112], [2.905, 0.297, 5.449], [11.337, 14.559, 10.993], [14.633, 1.544, 3.901], [2.258, 6.285, 12.356], [0.556, 14.421, 9.218], [7.746, 5.436, 10.089], [8.849, 6.486, 2.065], [1.858, 0.565, 3.227], [11.718, 10.855, 7.042], [1.83, 6.979, 9.972], [8.108, 9.471, 11.31], [0.232, 7.932, 0.172], [9.691, 6.286, 11.378]], "Ge": [[7.49, 14.655, 1.558], [4.305, 9.668, 5.742], [14.499, 13.284, 5.672], [13.127, 4.74, 4.065], [0.608, 9.911, 1.57], [9.827, 0.316, 3.647]], "Te": [[10.981, 3.437, 10.015], [6.957, 5.521, 5.766], [9.553, 2.899, 6.845], [12.765, 4.124, 6.607], [2.051, 3.238, 7.95], [3.16, 14.93, 9.33], [9.298, 13.644, 14.836], [5.628, 10.593, 12.816], [3.195, 11.692, 6.94], [14.67, 0.831, 6.527], [2.847, 10.661, 0.35], [0.39, 4.595, 0.787], [4.712, 2.488, 1.958], [5.767, 1.66, 10.666], [14.61, 8.483, 10.498], [10.805, 0.536, 6.046], [12.107, 12.527, 4.954], [1.924, 13.42, 14.859], [0.658, 1.015, 13.81], [11.932, 3.536, 12.632], [7.291, 13.583, 12.71], [0.036, 4.93, 12.788], [6.681, 6.605, 13.844], [8.875, 8.856, 4.876], [11.044, 5.568, 0.956], [0.886, 13.084, 3.387], [13.624, 14.077, 12.908], [0.724, 3.989, 3.875], [5.354, 5.162, 2.323], [1.168, 9.576, 13.207], [9.404, 11.619, 7.929], [9.102, 14.899, 9.448], [3.886, 4.294, 11.638], [6.358, 14.585, 7.102], [10.215, 8.383, 9.898], [0.955, 7.197, 6.802], [13.409, 2.455, 0.888], [6.236, 9.938, 7.522], [12.792, 6.785, 7.4], [5.957, 8.674, 1.743], [6.738, 2.416, 6.807], [12.287, 10.521, 12.186], [8.216, 13.23, 3.605], [0.445, 11.607, 7.515], [12.971, 7.327, 3.898], [4.331, 12.606, 10.74], [3.639, 7.14, 5.805], [3.602, 2.812, 5.675], [4.068, 5.021, 8.94], [9.243, 5.017, 4.272], [11.576, 14.572, 1.893], [14.658, 1.793, 10.307], [2.485, 6.924, 1.0], [1.01, 9.831, 4.134], [0.602, 12.699, 11.33], [5.07, 10.722, 3.472], [3.255, 2.754, 14.491], [12.041, 9.634, 14.801], [3.142, 9.284, 9.931], [13.516, 11.512, 1.231], [9.7, 11.567, 11.959], [4.993, 14.097, 1.077], [5.259, 14.379, 4.547], [7.929, 10.311, 0.819], [12.666, 12.235, 9.041], [6.024, 7.449, 10.058], [13.305, 6.053, 10.214], [10.999, 1.008, 13.313], [8.68, 6.617, 7.907], [8.173, 2.048, 2.587], [5.135, 0.765, 13.441], [10.079, 9.884, 2.655]]}}, "structure_relaxed_by_dft": {"cubic_cell_side_angstrom": 15.132, "positions_angstrom": {"As": [[8.286, 0.979, 11.769], [11.693, 3.512, 2.321], [4.603, 8.49, 12.081], [7.473, 4.95, 0.906], [0.668, 7.276, 4.183], [2.823, 14.232, 12.381], [8.234, 11.132, 6.056], [12.473, 1.309, 9.46], [9.084, 7.775, 13.465], [2.895, 0.403, 5.419], [11.572, 14.735, 11.073], [14.783, 1.55, 3.715], [2.325, 6.461, 12.409], [0.608, 14.82, 9.264], [7.762, 5.524, 10.35], [8.905, 6.528, 2.19], [1.878, 0.52, 3.165], [12.029, 10.935, 7.19], [1.853, 7.146, 10.039], [8.519, 9.458, 11.638], [0.233, 8.123, 0.131], [9.803, 6.227, 11.642]], "Ge": [[7.482, 14.883, 1.721], [4.289, 9.9, 5.726], [14.533, 13.556, 5.674], [13.243, 4.699, 3.923], [0.616, 10.103, 1.564], [9.691, 0.158, 3.97]], "Te": [[11.21, 3.473, 10.285], [7.159, 5.735, 5.987], [9.488, 2.811, 7.004], [12.819, 4.138, 6.513], [2.366, 3.311, 7.966], [3.201, 0.056, 9.578], [9.56, 14.121, 0.192], [5.645, 10.793, 12.872], [3.077, 11.835, 7.022], [14.695, 0.984, 6.349], [2.888, 10.784, 0.323], [0.463, 4.736, 0.611], [4.662, 2.613, 1.958], [5.876, 1.702, 10.887], [14.811, 8.591, 10.435], [10.619, 0.355, 6.41], [12.084, 12.668, 5.129], [1.973, 13.595, 14.992], [0.829, 1.009, 13.911], [12.351, 3.498, 12.889], [7.471, 13.966, 13.153], [0.023, 5.176, 12.855], [6.783, 6.672, 14.081], [9.009, 8.892, 4.915], [11.076, 5.686, 0.968], [0.831, 13.284, 3.451], [13.929, 14.335, 13.004], [0.65, 3.983, 3.729], [5.342, 5.273, 2.412], [1.192, 9.77, 13.387], [9.689, 11.389, 8.245], [9.214, 14.86, 9.722], [3.979, 4.484, 11.677], [6.368, 14.614, 7.113], [10.572, 8.359, 10.34], [0.971, 7.215, 6.795], [13.548, 2.538, 0.682], [6.25, 10.315, 7.481], [12.93, 6.835, 7.157], [6.094, 8.884, 1.746], [6.777, 2.103, 7.659], [12.47, 10.792, 12.458], [8.109, 13.209, 3.659], [0.337, 11.919, 7.549], [13.205, 7.303, 3.708], [4.482, 12.629, 10.951], [3.711, 7.332, 5.903], [3.763, 2.875, 5.619], [4.256, 5.186, 8.984], [9.287, 4.988, 4.35], [11.604, 14.79, 2.305], [14.869, 1.922, 10.355], [2.493, 7.007, 0.894], [0.908, 9.84, 4.141], [0.526, 12.97, 11.288], [4.908, 10.867, 3.358], [3.318, 2.84, 14.657], [12.235, 9.847, 15.054], [3.238, 9.429, 10.034], [13.725, 11.736, 1.282], [9.855, 11.686, 12.302], [4.969, 14.323, 1.09], [5.25, 14.593, 4.508], [8.208, 10.361, 0.892], [12.801, 12.425, 9.201], [6.239, 7.677, 10.068], [13.408, 6.243, 9.957], [11.124, 1.004, 13.371], [8.811, 6.611, 8.157], [8.114, 2.004, 2.954], [5.121, 0.7, 13.555], [10.331, 9.901, 2.741]]}}, "run_times": ["melt and quench on a learned NEP in LAMMPS, and an anneal on PET-MAD-S 1.6, 6 runs (100 atoms): 648 to 704 s each on 4 vCPUs (Intel Xeon).", "r²SCAN+rVV10 relaxation in VASP, 6 runs (100 atoms): 1,016 to 2,315 s each on 16 vCPUs (AMD EPYC, Intel Xeon).", "r²SCAN response to a field in VASP, with no result, 3 runs: 118 to 165 s each on 16 vCPUs (AMD EPYC).", "r²SCAN+rVV10 elastic constants in VASP, 6 runs (100 atoms): 1,162 to 2,548 s each on 16 vCPUs (AMD EPYC, Intel Xeon).", "HSE06 levels in VASP, 4 runs (100 atoms): 234 to 282 s each on 16 vCPUs (AMD EPYC, Intel Xeon).", "r²SCAN optical spectrum in VASP, 4 runs (100 atoms): 513 to 978 s each on 16 vCPUs (AMD EPYC, Intel Xeon).", "r²SCAN response to a field in VASP (100 atoms): 3,117 s on 16 vCPUs (AMD EPYC).", "r²SCAN+rVV10 force constants in VASP (100 atoms): 1,854 s on 16 vCPUs (AMD EPYC)."]}